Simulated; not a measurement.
{"formula": "Sc0.25Y0.75AlO3", "space_group": "Pnma", "property": "random alloy", "of": {"alloy": "Sc1-xYxAlO3", "x": 0.75}, "method": {"name": "r²SCAN on a special quasirandom cell of 120 atoms, at 0 K and without the entropy of mixing; the gap is HSE06's without spin–orbit coupling, self-consistent on one k-point, plus what a dense mesh adds in the end members, and with degenerate band edges averaged", "program": "The DFT code, and icet 4.0 for the arrangement"}, "notes": ["In our tests two codes' mixing energies differed by up to 1.3 meV per atom, which here would be 0.03 eV in the interaction parameter.", "The distances are means over each shared site's 8 nearest atoms.", "The formation energy is relative to hcp Y (ferromagnetic in r²SCAN, unlike the real metal; the moments lower that metal by about 40 meV per Y atom), hcp Sc (ferromagnetic in r²SCAN, unlike the real metal; the moments lower that metal by about 40 meV per Sc atom), fcc Al and O₂ molecules.", "Coordinates of k are in the reciprocal axes of the conventional cell."], "caution": "Some of these results are doubtful; see the notes after them.", "values": {"band_gap_eV": 6.57, "band_gap_with_spin_orbit_eV": 6.56, "gap_type": null, "bowing_at_this_x_eV": null, "end_members_gaps_in_this_structure_eV": {"ScAlO3": 6.57, "YAlO3": 7.36}, "mixing_energy_meV_per_atom": 13.2, "interaction_parameter_eV_per_shared_site": 0.351, "formation_energy_eV_per_atom": -3.608, "density_g_per_cm3": 5.09, "volume_Å3_per_atom": 9.98, "volume_above_vegards_law_percent": 0.3, "mean_nearest_neighbour_distances_Å": {"Sc–O": 2.32, "Y–O": 2.39}}, "structure": {"cell": {"a": 5.311, "b": 7.337, "c": 5.121}, "sites": [[{"Sc": 0.25, "Y": 0.75}, "4c", 0.0579, 0.25, 0.4852], ["Al", "4a", 0, 0, 0], ["O", "4c", 0.4725, 0.25, 0.5938], ["O", "8d", 0.2033, 0.5492, 0.7025]], "relaxed_in": "r²SCAN", "starting_structure": "one between the relaxed ScAlO3 and YAlO3, both begun in the structure of ScAlO3, which is a measured one from the Crystallography Open Database"}, "ground_state": {"method": "r²SCAN", "program": "dft", "energy_above_hull_meV_per_atom": 35}, "notes_on_the_results": {"notes": ["The conduction bottom has only 29% of its weight near k = (0, 0, 0.27), unlike an end member's, so the gap counts as neither direct nor indirect. It may be narrower in a larger cell.", "The bowing has no value, since a band edge is unlike the end members'. Taken as they stand, the gaps would give 3.46 eV.", "That figure is of the gap from Γ to near k = (0, 0, 0.27), which is 6.65 eV in ScAlO3 and 7.41 in YAlO3.", "Among measured and predicted phases the hull is of Y3Al5O12 (Ia-3d) and Y3Sc2Al3O12 (Ia-3d), and lies 22 meV per atom below the end members in this structure, from which the mixing energy is taken.", "The structure is the supercell's average, in ScAlO3's symmetry, and the atoms lie up to 0.16 Å from its sites. A learned potential took the relaxation's first steps, and DFT finished it."], "on_the_method": {"known_error": "In our tests on 19 crystals other than halides to which it gave over 6 eV, HSE06 missed the measured gap, mostly an edge of absorption, by 0.65 eV on average, and was usually too narrow."}}, "run_times": {"this_property": ["r²SCAN single point, 2 runs (20 atoms): 8 s (216 k-points) and 9 s (72 k-points, spin-polarised) on 4 vCPUs (AMD EPYC).", "r²SCAN relaxation (20 atoms, 72 k-points, 5 steps): 8 s on 4 vCPUs (AMD EPYC 9R45).", "r²SCAN single point with band energies, 2 runs (20 atoms, 72 k-points): 10 s (bands at 30 k-points) and 27 s (bands at 91 k-points) on 4 vCPUs (Intel Xeon).", "The learned potential PET-MAD, first guess at the structure, which DFT may not use (20 atoms): 14 s on 4 vCPUs (Intel Xeon).", "r²SCAN single point, 5 runs (20 atoms): from 11 s (48 k-points) to 27 s (200 k-points) on 4 vCPUs (Intel Xeon), summing to 94 s.", "r²SCAN relaxation, 2 runs: 9 s (20 atoms, 54 k-points, 5 steps) and 48 s (120 atoms, 2×2×2 k-mesh, 4 steps) on 16 vCPUs (Intel Xeon).", "r²SCAN relaxation (20 atoms, 36 k-points, 5 steps): 18 s on 4 vCPUs (Intel Xeon).", "r²SCAN single point with band energies, 2 runs: 19 s (20 atoms, 54 k-points, bands at 80 k-points) and 35 s (120 atoms, 1 k-point, bands at 8 k-points) on 16 vCPUs (Intel Xeon).", "r²SCAN single point with band energies, 3 runs (20 atoms): from 9 s (6 k-points, bands at 9 k-points) to 14 s (54 k-points, bands at 12 k-points) on 4 vCPUs (Intel Xeon), summing to 33 s.", "The learned potential PET-MAD, relaxations of the shaken end members, with the choice of their supercell (120 atoms): 38 s on 4 vCPUs (Intel Xeon).", "HSE06 single point with band energies, 4 runs (20 atoms, bands at 9 k-points): from 19 s (36 k-points) to 44 s (24 k-points) on 16 vCPUs (Intel Xeon), summing to 1.8 min.", "icet and the learned potential PET-MAD, search for a special quasirandom structure, and its relaxation to start DFT from (120 atoms): 49 s on 4 vCPUs (Intel Xeon).", "r²SCAN+SOC single point with band energies, 2 runs (20 atoms, 6 k-points, bands at 9 k-points): 5 to 18 s each on 16 vCPUs (Intel Xeon).", "HSE06 single point with unfolded bands (120 atoms, 1 k-point, bands at 8 k-points): 38 min on 16 vCPUs (Intel Xeon).", "Together these used 11 vCPU-hours.", "Its runs, timed or not, include those on its pure end members."]}}